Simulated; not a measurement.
{"formula": "TlTaWO6", "space_group": "Ima2", "property": "effective masses", "method": {"name": "r²SCAN without spin–orbit coupling or phonons, as the bare bands' conductivity masses, averaged over each edge's carriers at 300 K", "program": "The DFT code and BoltzTraP2 26.3.1", "known_error": "We have no test on bands as narrow as its holes', whose masses depend strongly on the functional, and whose real carriers often hop as small polarons, while in our tests the electrons' masses of 12 semiconductors were 8% off HSE06's."}, "notes": ["A carrier's mass is the harmonic mean over directions.", "The distance to the next band is the least at one k-point, among the states within 0.1 eV of the edge.", "Spin–orbit coupling on its heavy atoms can change the masses markedly.", "Coordinates of k are in the reciprocal axes of the conventional cell.", "The remaining notes are on the crystal's structure and ground state.", "In a wide-gap oxide of Ti, V, Nb, Ta, Mo or W, the gap in r²SCAN is typically 0 to 15% below the measured edge of absorption, by our tests.", "With spin–orbit coupling a gap in r²SCAN is usually too narrow, so it needn't be nearer the real one than the gap without."], "caution": "The crystal's structure or ground state is in some doubt; see the notes after the results.", "values": {"electron_mass_mₑ": 2.2, "electron_masses_by_direction_mₑ": {"along a": 1.7, "along c": 2.2, "along b": 3.2}, "electron_density_of_states_mass_mₑ": 3.0, "effective_density_of_conduction_states_at_300_K_per_cm3": 1.3e+20, "conduction_bottom_at": "near k = (0.55, 0, 0)", "distance_to_the_next_conduction_band_eV": 0.07, "hole_mass_mₑ": 5.8, "hole_masses_by_direction_mₑ": {"along a": 4.1, "along b": 5.3, "along c": 13}, "hole_density_of_states_mass_mₑ": 16, "effective_density_of_valence_states_at_300_K_per_cm3": 1.5e+21, "valence_top_at": "zone-boundary point k = (0, 1, 0)", "distance_to_the_next_valence_band_eV": 0.0}, "structure": {"cell": {"a": 7.339, "b": 10.179, "c": 7.562}, "sites": [["Tl", "4b", 0.25, 0.1465, 0], ["Ta", "4a", 0, 0, 0.3906], ["W", "4b", 0.25, 0.7429, 0.1666], ["O", "4b", 0.25, 0.0673, 0.3701], ["O", "4b", 0.25, 0.6809, 0.3839], ["O", "8c", 0.0686, 0.629, 0.696], ["O", "8c", 0.0696, 0.6291, 0.0648]], "relaxed_in": "r²SCAN", "starting_structure": "a calculated one from the Materials Project"}, "ground_state": {"method": "r²SCAN", "program": "dft", "energy_above_hull_meV_per_atom": 0, "magnetic_order": "none"}, "notes_on_the_results": {"notes": ["The remaining notes are on the crystal's structure and ground state.", "The crystal's relaxation moved far from the starting structure."]}, "run_times": {"this_property": ["r²SCAN single point with band energies, 6 runs (18 atoms, 45 k-points): from 6 s (bands at 38 k-points) to 88 s (bands at 320 k-points) on 16 vCPUs, summing to 4.7 min.", "r²SCAN single point with band energies (18 atoms, 45 k-points, bands at 1 k-point): 26 s on 4 vCPUs (Intel Xeon).", "BoltzTraP2, band interpolation and Boltzmann transport (18 atoms, 11 bands, 563 irreducible k-points): 20 s on 4 vCPUs (AMD EPYC).", "Together these used 78 vCPU-minutes."]}}